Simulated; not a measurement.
{"material": "amorphous SiO₂/largely crystalline HfO₂ with an oxide layer of 75% Ho and 25% Gd", "family": "dipole layers between amorphous silica and largely crystalline hafnia", "design": {"dopant": "Ho", "codopant": "Gd", "share": 25}, "added_cations_1e14_per_cm2": {"Gd": 1.81, "Ho": 5.44}, "method": "Learned potentials made this structure. NEP89 quenched the two films, and PET-MAD relaxed them, and then, with every mass set to 25 u, melted the middle of the stack at 5000 K, held it at 3200 K for 4.5 ps, cooled it to 1400 K in 9 ps and then to 100 K, and relaxed it. r²SCAN in VASP at 420 eV (PAW, Γ point, dipole correction) then relaxed it for up to 12 steps, towards 0.12 eV/Å. Atoms tagged 0 stayed where the potentials put them, and those tagged 2 moved as one body. A threshold shift is the vacuum step of a blank, which is the same stack with a layer of HfO₂, less this stack's. The learned potential is poor for open 4f shells, so it melted Y in place of Gd, and only the DFT relaxation tells the two apart. There Gd is trivalent, with its 4f electrons held in the core, so their levels are left out of the gap. The learned potential is poor for open 4f shells, so it melted Y in place of Ho, and only the DFT relaxation tells the two apart. There Ho is trivalent, with its 4f electrons held in the core, so their levels are left out of the gap. Our DFT code has no PAW file of Eu, Gd or Yb with 4f in the core, so VASP calculated these cells. The undoped ones are our DFT code's.", "check_against_measurements": "This method missed its check: for six elements, differences between mean shifts were 0.32 V off, where 0.25 was allowed and predicting no change gives 0.44. That supports a large change's direction, and not its size. The other quantities are unchecked. Measured with Gd alone, in other stacks: about −0.35 V from a cap of unknown dose, though +0.11 V without the gate's silicon overlayer (Caraveo-Frescas et al., Applied Physics Letters, 2012). No measured shift was compared for Ho.", "limits": "There is no silicon channel, gate metal or fixed charge, and the layer was put at the interface by hand. The potentials have no explicit long-range electrostatics. PET-MAD's energies favour large dipoles more than r²SCAN's do, so it probably exaggerates differences between layers. The slab's free faces can set its gap. The melt's height is fixed by an assumed volume for each oxide, which the added thickness mostly repeats.", "note": "This is one small glass. Its step scatters from glass to glass by 0.6 to 1.2 V, depending on the layer, so only the mean of many is a prediction. A state's shares are of its weight inside VASP's PAW spheres, and another division would give other shares.", "caution": "Some of these results are doubtful; see the notes after them.", "zero_of_the_shifts": "The blank only adds HfO₂ to HfO₂, which should shift nothing, yet its vacuum step lies 0.26 ± 0.05 V from that of the stack with no layer, for an unknown cause. So the zero of these shifts is unsure by about that much, and those from the blank were mostly more negative than the measured ones. This layer's mean shift is negative from the blank and positive from the stack with no layer, so the calculation doesn't show which way it moves a threshold.", "threshold_shift_of_all_cells_V": {"mean": -0.245, "standard_error": 0.076, "cells": 127, "mean_from_the_stack_with_no_layer": 0.015}, "r2SCAN": {"vacuum_step_hafnia_less_silica_eV": 0.398, "slab_gap_eV": 4.254, "highest_filled_state_shares": {"Si": 0.0, "O": 0.9, "Hf": 0.1, "Ho": 0.0, "Gd": 0.0}, "lowest_empty_state_shares": {"Si": 0.02, "O": 0.18, "Hf": 0.72, "Ho": 0.05, "Gd": 0.03}, "threshold_shift_V": -0.794, "largest_force_left_eV_per_angstrom": 0.404, "dopants": {"Gd": {"effective_coordination_number": 4.86, "oxygen_bond_angstrom": 2.279, "share_of_its_oxygens_on_Si": 0.33, "share_of_its_oxygens_on_Hf": 0.56}, "Ho": {"effective_coordination_number": 5.49, "oxygen_bond_angstrom": 2.268, "share_of_its_oxygens_on_Si": 0.4, "share_of_its_oxygens_on_Hf": 0.6}}, "Si_O_Si_bridges": 43, "oxygens_on_one_Si": 10, "O_O_bonds": 0}, "structure_from_the_learned_potentials": {"cell_angstrom": [10.5, 10.5, 30.0], "elements": "Si O O Si Si Si Si O O Si Si O Si O O O O O O Si O O Si O O O O Si O Si O Si O O O O O O Si O O O Si O Si O Si Si O Si O Si Si O O Si O O O O O O O Si O Si O O O O O O O O O O Hf O O O O O O Hf Hf O Hf Hf Hf Hf O Hf O O Hf Hf Hf O O O O O O Hf Hf O O O O O O O Hf O O Hf O O O O O Hf O Hf O O O O O O O Hf O Hf O Hf Hf O O O Hf O Hf Hf O O Ho O O O Gd O O O Ho Ho Gd O Ho Ho O O Ho O", "tags": "11100111110010101000110110011010100010101011100001110010100110110111010111121121121111111211121121112122112111212211122121112212122112112111221111111111111111111111", "positions_angstrom": [[3.108, 0.993, 14.602], [0.273, 7.362, 12.625], [3.903, 8.768, 12.174], [3.596, 3.694, 6.479], [5.059, 10.08, 8.299], [7.134, 7.461, 10.902], [9.547, 3.413, 11.626], [10.186, 1.887, 11.41], [5.45, 3.567, 12.16], [4.035, 7.386, 13.068], [6.963, 6.134, 8.067], [6.933, 4.547, 8.357], [9.48, 0.433, 11.059], [4.485, 0.013, 5.089], [2.64, 7.298, 13.918], [4.47, 0.942, 7.603], [4.141, 5.924, 12.364], [0.477, 1.61, 7.746], [4.698, 9.013, 7.152], [1.615, 8.083, 6.938], [0.559, 7.576, 15.27], [10.428, 5.935, 9.178], [4.222, 6.594, 6.432], [0.261, 4.462, 11.31], [6.665, 6.119, 11.742], [10.227, 4.294, 7.088], [6.672, 10.283, 8.466], [4.868, 9.649, 11.197], [2.55, 5.411, 10.112], [5.058, 1.201, 6.086], [8.376, 3.705, 10.506], [3.952, 9.093, 5.688], [9.832, 0.027, 9.538], [4.401, 7.62, 5.152], [2.312, 8.982, 5.729], [0.42, 6.954, 6.866], [9.152, 3.425, 13.167], [8.428, 6.353, 7.364], [3.631, 4.236, 9.559], [5.656, 6.439, 7.175], [1.557, 9.304, 17.854], [4.059, 3.789, 8.027], [5.021, 2.346, 11.11], [3.6, 2.846, 10.47], [7.345, 3.284, 9.314], [4.502, 2.638, 5.635], [7.608, 0.792, 7.567], [0.862, 3.185, 7.563], [8.03, 2.126, 8.438], [9.601, 8.442, 12.362], [5.311, 7.399, 14.044], [0.979, 4.998, 9.982], [9.959, 5.845, 7.605], [2.048, 3.235, 6.463], [10.366, 9.856, 11.982], [10.395, 0.1, 8.0], [6.908, 7.137, 9.345], [1.39, 3.783, 8.99], [3.802, 5.15, 5.831], [4.352, 9.652, 9.678], [5.031, 0.746, 11.628], [8.996, 0.065, 7.138], [4.983, 5.032, 10.061], [1.028, 6.8, 13.94], [0.916, 9.347, 7.739], [5.356, 5.136, 11.626], [6.101, 2.452, 9.926], [8.676, 7.834, 11.169], [6.688, 1.162, 6.251], [0.878, 5.244, 14.115], [2.917, 7.122, 7.347], [6.266, 8.801, 11.359], [6.466, 4.032, 14.86], [9.282, 10.259, 20.383], [6.607, 1.843, 19.961], [6.92, 0.431, 24.911], [3.681, 5.167, 17.73], [4.965, 6.58, 16.962], [8.85, 6.207, 23.271], [9.125, 4.639, 17.964], [9.493, 2.918, 20.07], [10.114, 4.167, 22.53], [5.439, 0.74, 17.512], [4.517, 1.679, 19.013], [8.346, 6.383, 19.151], [2.135, 10.246, 15.037], [2.674, 9.73, 19.757], [5.188, 7.294, 20.271], [0.425, 2.454, 21.529], [5.448, 6.008, 23.78], [9.004, 7.295, 20.911], [5.735, 2.486, 22.032], [7.232, 9.411, 15.858], [3.761, 9.599, 23.739], [7.403, 10.357, 20.282], [0.01, 6.082, 21.936], [7.787, 7.786, 22.565], [1.633, 3.602, 20.221], [4.481, 9.19, 16.001], [4.362, 2.933, 20.65], [6.833, 5.009, 24.755], [0.153, 5.796, 19.751], [0.553, 7.708, 23.035], [5.68, 10.05, 23.72], [0.762, 7.458, 18.698], [6.632, 8.683, 21.048], [7.594, 2.874, 22.821], [6.126, 6.434, 21.932], [6.675, 7.371, 18.743], [4.035, 0.364, 20.796], [2.172, 2.67, 22.656], [2.284, 6.734, 17.696], [2.925, 0.742, 22.483], [6.246, 8.078, 23.891], [7.19, 4.88, 19.831], [5.817, 5.884, 15.3], [3.611, 8.11, 21.31], [6.566, 0.463, 22.104], [4.806, 4.294, 22.758], [7.8, 6.156, 15.585], [3.694, 6.739, 24.283], [3.148, 4.356, 21.454], [10.182, 10.344, 15.972], [1.32, 0.716, 16.946], [8.729, 9.465, 23.182], [10.073, 0.999, 22.626], [7.441, 9.982, 18.38], [9.085, 2.594, 24.86], [0.043, 1.84, 17.959], [2.021, 5.833, 22.248], [4.641, 1.485, 23.307], [5.776, 9.113, 17.396], [3.976, 5.608, 19.838], [8.363, 1.123, 23.741], [4.372, 8.805, 18.941], [10.43, 9.571, 21.874], [8.487, 4.25, 23.956], [2.761, 0.884, 18.512], [1.101, 8.488, 20.366], [1.875, 4.186, 17.347], [2.644, 7.866, 23.038], [1.639, 9.797, 22.787], [7.82, 3.266, 19.025], [0.394, 3.753, 18.6], [7.509, 2.712, 17.088], [8.65, 8.759, 13.625], [8.962, 8.037, 15.727], [4.718, 0.971, 14.342], [1.409, 0.684, 20.842], [9.48, 7.551, 17.868], [8.406, 0.693, 16.816], [4.035, 4.599, 15.661], [4.71, 3.385, 17.993], [8.058, 1.315, 14.692], [1.987, 3.716, 15.078], [2.664, 8.276, 16.077], [6.905, 10.336, 13.719], [2.972, 1.852, 16.048], [10.264, 1.222, 13.926], [8.583, 3.919, 15.284], [8.055, 0.434, 11.781], [0.077, 2.634, 15.46], [5.342, 2.52, 15.975], [2.168, 1.91, 13.626]]}, "structure_after_r2SCAN": {"cell_angstrom": [10.5, 10.5, 30.0], "elements": "Si O O Si Si Si Si O O Si Si O Si O O O O O O Si O O Si O O O O Si O Si O Si O O O O O O Si O O O Si O Si O Si Si O Si O Si Si O O Si O O O O O O O Si O Si O O O O O O O O O O Hf O O O O O O Hf Hf O Hf Hf Hf Hf O Hf O O Hf Hf Hf O O O O O O Hf Hf O O O O O O O Hf O O Hf O O O O O Hf O Hf O O O O O O O Hf O Hf O Hf Hf O O O Hf O Hf Hf O O Ho O O O Gd O O O Ho Ho Gd O Ho Ho O O Ho O", "tags": "11100111110010101000110110011010100010101011100001110010100110110111010111121121121111111211121121112122112111212211122121112212122112112111221111111111111111111111", "positions_angstrom": [[3.377, 1.502, 14.684], [0.342, 7.574, 12.759], [3.95, 8.868, 12.214], [3.596, 3.694, 6.479], [5.059, 10.08, 8.299], [7.202, 7.531, 10.901], [9.629, 3.569, 11.609], [10.252, 2.031, 11.441], [5.471, 3.674, 12.202], [4.106, 7.488, 13.101], [6.963, 6.134, 8.067], [6.933, 4.547, 8.357], [9.536, 0.573, 11.084], [4.485, 0.013, 5.089], [2.751, 7.388, 14.022], [4.47, 0.942, 7.603], [4.181, 6.058, 12.334], [0.477, 1.61, 7.746], [4.698, 9.013, 7.152], [1.615, 8.083, 6.938], [0.789, 8.203, 15.321], [10.462, 5.964, 9.159], [4.222, 6.594, 6.432], [0.373, 4.592, 11.314], [6.722, 6.194, 11.747], [10.227, 4.294, 7.088], [6.672, 10.283, 8.466], [4.928, 9.728, 11.226], [2.616, 5.46, 10.022], [5.058, 1.201, 6.086], [8.478, 3.795, 10.453], [3.952, 9.093, 5.688], [9.878, 0.118, 9.558], [4.401, 7.62, 5.152], [2.312, 8.982, 5.729], [0.42, 6.954, 6.866], [9.285, 3.69, 13.154], [8.428, 6.353, 7.364], [3.708, 4.275, 9.558], [5.656, 6.439, 7.175], [1.91, 9.762, 17.889], [4.059, 3.789, 8.027], [5.066, 2.425, 11.171], [3.654, 2.909, 10.496], [7.397, 3.311, 9.325], [4.502, 2.638, 5.635], [7.608, 0.792, 7.567], [0.862, 3.185, 7.563], [8.03, 2.126, 8.438], [9.636, 8.609, 12.42], [5.388, 7.552, 14.056], [1.048, 5.048, 9.938], [9.959, 5.845, 7.605], [2.048, 3.235, 6.463], [10.408, 9.993, 11.988], [10.395, 0.1, 8.0], [6.98, 7.149, 9.346], [1.39, 3.783, 8.99], [3.802, 5.15, 5.831], [4.374, 9.724, 9.708], [5.06, 0.826, 11.683], [8.996, 0.065, 7.138], [5.041, 5.087, 10.07], [1.089, 7.162, 14.133], [0.916, 9.347, 7.739], [5.401, 5.232, 11.641], [6.169, 2.518, 10.006], [8.732, 7.916, 11.243], [6.688, 1.162, 6.251], [0.682, 5.673, 14.562], [2.917, 7.122, 7.347], [6.308, 8.857, 11.304], [6.74, 4.45, 14.917], [9.601, 10.785, 20.449], [6.893, 2.401, 20.033], [7.222, 0.98, 24.96], [3.952, 5.608, 17.863], [5.389, 6.791, 17.188], [9.151, 6.757, 23.32], [9.415, 5.168, 18.07], [9.764, 3.422, 20.12], [10.416, 4.716, 22.579], [5.666, 1.216, 17.549], [4.837, 2.15, 19.132], [8.668, 6.932, 19.217], [2.575, 10.669, 15.151], [2.992, 10.221, 19.843], [5.508, 7.811, 20.331], [0.722, 2.998, 21.602], [5.749, 6.557, 23.83], [9.289, 7.817, 20.976], [6.026, 3.051, 22.104], [7.576, 9.887, 16.005], [4.062, 10.148, 23.788], [7.728, 10.908, 20.378], [0.312, 6.628, 22.003], [8.088, 8.335, 22.614], [1.904, 4.156, 20.292], [4.917, 9.399, 16.046], [4.599, 3.408, 20.752], [7.134, 5.558, 24.804], [0.454, 6.345, 19.808], [0.854, 8.258, 23.084], [5.982, 10.599, 23.77], [1.098, 7.962, 18.731], [6.929, 9.232, 21.104], [7.895, 3.423, 22.87], [6.434, 6.978, 21.983], [7.02, 7.975, 18.808], [4.353, 0.84, 20.874], [2.473, 3.22, 22.705], [2.61, 7.216, 17.707], [3.226, 1.292, 22.532], [6.547, 8.627, 23.94], [7.46, 5.453, 19.856], [6.059, 6.254, 15.418], [3.925, 8.616, 21.363], [6.867, 1.012, 22.153], [5.107, 4.844, 22.807], [8.059, 6.594, 15.631], [3.995, 7.288, 24.332], [3.43, 4.881, 21.539], [10.579, 10.907, 15.97], [1.671, 1.168, 17.047], [9.03, 10.014, 23.231], [10.374, 1.548, 22.675], [7.725, 10.607, 18.478], [9.386, 3.144, 24.909], [0.414, 2.341, 18.01], [2.322, 6.383, 22.298], [4.942, 2.034, 23.356], [6.111, 9.662, 17.52], [4.267, 6.108, 19.928], [8.664, 1.672, 23.791], [4.682, 9.31, 19.009], [10.736, 10.112, 21.94], [8.788, 4.799, 24.005], [3.09, 1.353, 18.604], [1.39, 9.019, 20.396], [2.115, 4.666, 17.416], [2.945, 8.415, 23.088], [1.94, 10.347, 22.836], [8.092, 3.828, 19.07], [0.659, 4.261, 18.691], [7.783, 3.242, 17.154], [8.703, 8.971, 13.683], [9.161, 8.441, 15.819], [4.985, 1.495, 14.435], [1.741, 1.243, 20.914], [9.809, 8.056, 17.922], [8.777, 1.233, 16.871], [4.268, 5.016, 15.735], [4.948, 3.823, 18.09], [8.369, 1.64, 14.695], [2.166, 4.211, 15.224], [2.98, 8.724, 16.081], [7.094, 10.688, 13.842], [3.196, 2.362, 16.127], [10.524, 1.68, 14.016], [8.907, 4.459, 15.227], [8.076, 0.597, 11.737], [0.242, 3.144, 15.49], [5.588, 3.015, 16.081], [2.364, 2.378, 13.744]]}, "notes_on_the_results": {"known_limit": "Where our DFT code holds a lanthanide's 4f shell in the core, it uses pslibrary's PAW files with an added f projector. That projector was set by agreement with VASP, so a repeat in VASP isn't wholly independent. "}, "run_times": ["melt and quench of 2 cells with the learned potential PET-MAD, 64 runs (164 atoms): 2,476 to 5,236 s each on 4 vCPUs (AMD EPYC, Intel Xeon).", "r²SCAN relaxation in VASP, 128 runs (164 atoms): 1,748 to 6,874 s each on 16 vCPUs (AMD EPYC, Intel Xeon).", "HSE06 single point in VASP, 4 runs (164 atoms): 1,313 to 2,103 s each on 16 vCPUs (AMD EPYC, Intel Xeon)."]}